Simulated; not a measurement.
{"formula": "MnFeAl2", "space_group": "P4/mmm", "property": "magnetic ground state among collinear orders", "method": {"name": "r²SCAN", "program": "dft", "known_error": "On metals of V to Ni other than oxides and halides in our tests, it told rightly whether a magnet has a net moment or is an antiferromagnet in 82 of 96, made strong magnets' net moments 14% too large on average, and gave moments to 13 of 22 that have no magnetic order. Its competing phases and elements may have used any of our builds. Put on one zero, their energies agreed within 0.13 meV per atom in nine of ten, but about one magnetic run in fifty ended in another state."}, "notes": ["The moments are spins alone, and a site's is that within a sphere whose radius is about 0.4 of its atom's shortest bond.", "Plain r²SCAN's moments in the antiferromagnetic metals that we tested were about right where the measured ones are large, but 1 to 2 μB too high where those are about 2 μB or less. Plain r²SCAN also gives moments, small or large, to many metals that have no magnetic order."], "caution": "Some of these results are doubtful; see the notes after them.", "structure": {"cell": {"a": 3.812, "c": 3.677}, "sites": [["Mn", "1a", 0, 0, 0], ["Fe", "1c", 0.5, 0.5, 0], ["Al", "2e", 0, 0.5, 0.5]], "relaxed_in": "r²SCAN", "starting_structure": "a calculated one from the Alexandria database"}, "values": {"magnetic_order": "antiferromagnetic", "kind_of_order_is_decided_in_this_method": true, "net_moment_μB_per_formula_unit": 0.0, "site_moments_μB": {"Mn": [3.16, -3.16], "Fe": [2.55, -2.55]}, "list_of_orders": [{"order": "the ground state's order (spins opposed in none of the Fe–Mn pairs at 2.67 Å, all of the Mn–Mn pairs at 3.66 Å and all of the Fe–Fe pairs at 3.66 Å)", "energy_meV_per_magnetic_atom": -77}, {"order": "parallel spins", "energy_meV_per_magnetic_atom": 0}, {"order": "spins opposed in half of the Fe–Mn pairs at 2.67 Å, none of the Mn–Mn pairs at 3.66 Å and none of the Fe–Fe pairs at 3.66 Å", "energy_meV_per_magnetic_atom": 58}, {"order": "Fe opposed to Mn (spins opposed in all of the Fe–Mn pairs at 2.67 Å, none of the Mn–Mn pairs at 3.66 Å and none of the Fe–Fe pairs at 3.66 Å)", "energy_meV_per_magnetic_atom": 63}]}, "measured": ["Measured on MnAl2Fe (alloy, Pm-3m): saturation moment per atom 0.44 μB (2 K, SQUID).", "Measured on MnAl2Fe (alloy, Pm-3m): saturation moment per atom 0.4725 μB (5 K, vibrating sample magnetometry)."], "ground_state": {"method": "r²SCAN", "program": "dft", "energy_above_hull_meV_per_atom": 0}, "notes_on_the_results": {"notes": ["By their coarse meshes of k-points, the list's energies can be several meV off.", "Spins are parallel out to 2.70 Å, and opposed in all of the Fe–Fe pairs at 3.68 Å and in all of the Mn–Mn pairs at 3.68 Å. The spins form alternating (001) layers, 3.7 Å apart.", "This is the lowest state found from 22 collinear starts. The list's distances and energies, per Mn or Fe atom, are from rougher runs with fewer k-points, on the structure relaxed from parallel spins. With the two compared states relaxed and with the full k-points, this state lies 84 meV per Mn or Fe atom below parallel spins. The list leaves out further states, from +68 up."]}}